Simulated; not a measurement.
{"material": "amorphous SiO₂/largely crystalline HfO₂ with an oxide layer of 75% Al and 25% B", "family": "dipole layers between amorphous silica and largely crystalline hafnia", "design": {"dopant": "Al", "codopant": "B", "share": 25}, "added_cations_1e14_per_cm2": {"Al": 5.44, "B": 1.81}, "method": "Learned potentials made this structure. NEP89 quenched the two films, and PET-MAD relaxed them, and then, with every mass set to 25 u, melted the middle of the stack at 5000 K, held it at 3200 K for 4.5 ps, cooled it to 1400 K in 9 ps and then to 100 K, and relaxed it. r²SCAN at 500 eV (PAW, Γ point, dipole correction) then relaxed it for up to 12 steps, towards 0.12 eV/Å. Atoms tagged 0 stayed where the potentials put them, and those tagged 2 moved as one body. The undoped stacks' and crystalline oxides' values were calculated beforehand in the DFT code, with the same PAW files. A threshold shift is the vacuum step of a blank, which is the same stack with a layer of HfO₂, less this stack's.", "check_against_measurements": "This method missed its check: for six elements, differences between mean shifts were 0.32 V off, where 0.25 was allowed and predicting no change gives 0.44. That supports a large change's direction, and not its size. The other quantities are unchecked. Measured with Al alone, in other stacks: +40 mV for each 10¹⁴/cm² (Suarez-Segovia et al., IEEE Electron Device Letters), and +0.12 V for 0.56 nm of its oxide (Zheng et al., IEEE Transactions on Electron Devices, 2022). No measured shift was compared for B.", "limits": "There is no silicon channel, gate metal or fixed charge, and the layer was put at the interface by hand. The potentials have no explicit long-range electrostatics. PET-MAD's energies favour large dipoles more than r²SCAN's do, so it probably exaggerates differences between layers. The slab's free faces can set its gap. The melt's height is fixed by an assumed volume for each oxide, which the added thickness mostly repeats.", "note": "This is one small glass. Its step scatters from glass to glass by 0.6 to 1.2 V, depending on the layer, so only the mean of many is a prediction. A state's shares are as the DFT code divides it among the atoms, and another division would give other shares.", "zero_of_the_shifts": "The blank only adds HfO₂ to HfO₂, which should shift nothing, yet its vacuum step lies 0.26 ± 0.05 V from that of the stack with no layer, for an unknown cause. So the zero of these shifts is unsure by about that much, and those from the blank were mostly more negative than the measured ones.", "threshold_shift_of_all_cells_V": {"mean": 0.13, "standard_error": 0.077, "cells": 128, "mean_from_the_stack_with_no_layer": 0.394}, "r2SCAN": {"vacuum_step_hafnia_less_silica_eV": -2.282, "slab_gap_eV": 4.112, "highest_filled_state_shares": {"O": 0.94, "Si": 0.0, "Hf": 0.05, "Al": 0.0, "B": 0.0}, "lowest_empty_state_shares": {"O": 0.4, "Si": 0.0, "Hf": 0.6, "Al": 0.0, "B": 0.0}, "threshold_shift_V": 1.514, "largest_force_left_eV_per_angstrom": 0.084, "dopants": {"Al": {"effective_coordination_number": 4.09, "oxygen_bond_angstrom": 1.803, "share_of_its_oxygens_on_Si": 0.39, "share_of_its_oxygens_on_Hf": 0.57}, "B": {"effective_coordination_number": 2.93, "oxygen_bond_angstrom": 1.365, "share_of_its_oxygens_on_Si": 0.33, "share_of_its_oxygens_on_Hf": 0.5}}, "Si_O_Si_bridges": 41, "oxygens_on_one_Si": 14, "O_O_bonds": 0}, "structure_from_the_learned_potentials": {"cell_angstrom": [10.5, 10.5, 29.0], "elements": "O Si Si O O Si Si O O Si O O O O O O Si Si O O O O O Si O O O O O Si O O Si Si Si O O O O O Si O Si O O Si O Si O O O O O O Si Si Si O Si O Si O O O O O Si Si Si O O O O O Hf O O O O O Hf O Hf O Hf O O O O Hf O O O O O Hf O Hf Hf O Hf O O Hf Hf O O O O Hf O O Hf O O Hf Hf O Hf Hf O Hf Hf O O O Hf O O O O Hf O Hf O O Hf Hf O O O O O O O O O Al O B Al O O Al Al B O Al O O O O Al O", "tags": "10001001011011011111001100001111101001110010110010011001110010110010011122221221212122121122222112222121121211221221121211111121211221122211111111111111111111111111", "positions_angstrom": [[1.306, 2.919, 10.944], [0.858, 0.258, 6.844], [0.683, 7.931, 6.497], [0.767, 7.976, 8.127], [7.089, 5.114, 14.308], [5.648, 7.048, 6.751], [1.409, 3.101, 6.91], [4.503, 6.041, 12.934], [6.904, 7.275, 5.699], [4.169, 2.45, 13.345], [9.342, 9.79, 12.719], [8.52, 2.298, 8.372], [4.923, 2.637, 11.932], [4.592, 0.061, 11.214], [2.857, 6.079, 8.216], [4.667, 1.05, 13.974], [1.644, 7.669, 11.543], [4.825, 1.559, 10.675], [2.322, 8.066, 12.914], [1.952, 8.776, 10.369], [10.346, 3.455, 6.651], [1.143, 9.414, 5.963], [2.574, 2.285, 13.146], [9.496, 8.762, 11.408], [4.306, 6.373, 6.095], [8.108, 4.556, 7.15], [7.948, 8.412, 7.784], [8.141, 2.042, 5.899], [8.19, 7.905, 11.084], [7.522, 2.489, 9.682], [8.783, 5.454, 12.208], [1.863, 6.24, 10.801], [5.162, 6.782, 11.66], [8.178, 8.204, 6.163], [5.911, 9.635, 11.314], [1.36, 10.481, 8.367], [1.685, 6.778, 5.969], [3.488, 1.79, 9.826], [6.382, 9.337, 9.78], [5.486, 8.293, 12.092], [8.206, 0.493, 6.452], [6.148, 6.028, 7.899], [8.466, 5.861, 13.779], [6.993, 0.261, 7.547], [0.964, 4.344, 13.201], [3.837, 0.345, 15.164], [1.627, 2.932, 8.497], [8.802, 3.104, 6.976], [10.017, 9.522, 10.068], [5.395, 8.51, 7.48], [6.852, 3.969, 9.402], [8.327, 2.096, 11.037], [4.283, 6.808, 10.307], [9.749, 0.4, 6.967], [2.838, 5.842, 6.622], [2.46, 3.002, 9.831], [8.041, 6.282, 11.013], [6.486, 5.975, 11.26], [6.639, 9.308, 8.216], [1.596, 1.596, 6.276], [1.23, 2.948, 12.527], [2.412, 4.269, 6.337], [3.239, 7.724, 15.348], [6.137, 1.624, 9.754], [9.667, 7.594, 5.973], [8.064, 9.692, 5.458], [3.079, 5.878, 9.796], [0.899, 9.18, 9.218], [7.376, 5.182, 8.468], [8.428, 5.929, 9.47], [9.61, 5.548, 14.852], [3.376, 4.314, 10.008], [4.788, 6.587, 21.731], [4.458, 8.337, 23.542], [3.309, 10.087, 23.116], [7.267, 4.837, 23.496], [0.57, 4.637, 19.908], [9.711, 8.34, 23.539], [7.309, 10.091, 21.536], [0.734, 1.729, 19.795], [0.646, 1.337, 22.009], [1.793, 2.508, 17.617], [5.902, 4.836, 22.017], [6.401, 7.087, 17.724], [3.312, 3.087, 23.113], [2.014, 4.843, 23.492], [2.391, 10.31, 14.805], [7.315, 6.581, 21.534], [4.374, 3.613, 14.512], [10.097, 8.804, 17.215], [4.785, 3.087, 21.723], [4.784, 10.09, 21.731], [10.037, 6.591, 21.726], [2.013, 1.337, 23.482], [9.71, 4.843, 23.542], [7.499, 10.126, 19.478], [8.426, 4.965, 19.346], [8.565, 6.588, 23.119], [5.9, 1.34, 22.021], [9.708, 1.333, 23.537], [8.564, 3.088, 23.124], [9.708, 2.878, 17.759], [2.06, 3.091, 21.53], [5.245, 1.329, 18.069], [3.325, 3.509, 16.454], [7.316, 3.088, 21.538], [3.279, 7.764, 18.876], [10.036, 3.091, 21.734], [6.016, 1.094, 19.87], [2.453, 9.58, 19.438], [10.03, 10.088, 21.721], [7.269, 8.337, 23.488], [5.254, 5.566, 14.66], [2.06, 10.084, 21.529], [2.064, 6.587, 21.529], [9.259, 3.221, 19.679], [7.482, 6.718, 19.42], [4.454, 1.342, 23.542], [4.58, 6.162, 18.398], [3.312, 6.586, 23.117], [5.8, 5.438, 19.721], [8.571, 1.999, 16.378], [2.543, 2.899, 19.416], [4.53, 5.209, 16.593], [1.157, 10.079, 17.998], [3.371, 0.874, 19.265], [0.651, 4.842, 22.015], [5.631, 7.539, 15.399], [2.017, 8.339, 23.486], [4.289, 3.108, 18.316], [0.918, 8.323, 19.981], [8.564, 10.087, 23.118], [7.266, 1.342, 23.497], [1.409, 6.44, 19.252], [6.333, 8.383, 20.02], [4.457, 4.833, 23.536], [0.65, 8.341, 22.011], [5.898, 8.339, 22.017], [8.68, 8.501, 18.713], [8.518, 1.483, 14.127], [6.766, 2.17, 17.022], [8.629, 1.276, 19.555], [8.309, 8.861, 15.958], [0.24, 8.632, 15.127], [3.896, 1.432, 16.374], [1.839, 4.554, 15.861], [8.21, 7.44, 13.737], [0.446, 1.333, 18.01], [6.382, 9.984, 17.722], [9.736, 2.122, 14.022], [9.136, 8.734, 14.332], [2.895, 5.07, 18.889], [0.473, 7.078, 17.664], [8.365, 0.909, 12.34], [0.464, 4.508, 14.848], [4.451, 8.261, 15.424], [9.654, 0.466, 16.971], [6.692, 8.531, 16.658], [6.967, 10.455, 12.164], [10.451, 1.925, 12.894], [0.061, 7.67, 11.895], [4.758, 9.587, 15.682], [1.944, 8.647, 14.502], [10.084, 2.884, 15.096]]}, "structure_after_r2SCAN": {"cell_angstrom": [10.5, 10.5, 29.0], "elements": "O Si Si O O Si Si O O Si O O O O O O Si Si O O O O O Si O O O O O Si O O Si Si Si O O O O O Si O Si O O Si O Si O O O O O O Si Si Si O Si O Si O O O O O Si Si Si O O O O O Hf O O O O O Hf O Hf O Hf O O O O Hf O O O O O Hf O Hf Hf O Hf O O Hf Hf O O O O Hf O O Hf O O Hf Hf O Hf Hf O Hf Hf O O O Hf O O O O Hf O Hf O O Hf Hf O O O O O O O O O Al O B Al O O Al Al B O Al O O O O Al O", "tags": "10001001011011011111001100001111101001110010110010011001110010110010011122221221212122121122222112222121121211221221121211111121211221122211111111111111111111111111", "positions_angstrom": [[1.71, 2.384, 10.975], [0.858, 0.258, 6.844], [0.683, 7.931, 6.497], [0.767, 7.976, 8.127], [7.531, 5.073, 14.291], [5.648, 7.048, 6.751], [1.409, 3.101, 6.91], [4.684, 5.969, 12.945], [6.904, 7.275, 5.699], [4.409, 2.354, 13.297], [9.344, 9.884, 12.682], [8.52, 2.298, 8.372], [4.945, 2.594, 11.804], [4.58, 0.073, 11.109], [2.857, 6.079, 8.216], [4.988, 0.962, 13.896], [1.706, 7.726, 11.534], [4.922, 1.537, 10.527], [2.49, 8.022, 12.876], [1.983, 8.831, 10.362], [10.346, 3.455, 6.651], [1.143, 9.414, 5.963], [2.797, 2.217, 13.37], [9.539, 8.836, 11.399], [4.306, 6.373, 6.095], [8.108, 4.556, 7.15], [7.948, 8.412, 7.784], [8.141, 2.042, 5.899], [8.271, 7.949, 11.038], [7.599, 2.523, 9.708], [8.969, 5.543, 12.086], [1.816, 6.311, 10.752], [5.222, 6.767, 11.65], [8.178, 8.204, 6.163], [5.9, 9.64, 11.287], [1.36, 10.481, 8.367], [1.685, 6.778, 5.969], [3.795, 1.883, 9.449], [6.391, 9.291, 9.779], [5.481, 8.302, 12.075], [8.206, 0.493, 6.452], [6.148, 6.028, 7.899], [8.784, 5.955, 13.671], [6.993, 0.261, 7.547], [1.218, 4.232, 12.922], [4.202, 0.285, 15.136], [1.627, 2.932, 8.497], [8.802, 3.104, 6.976], [10.035, 9.566, 10.048], [5.395, 8.51, 7.48], [6.852, 3.969, 9.402], [8.404, 2.187, 11.084], [4.291, 6.734, 10.339], [9.749, 0.4, 6.967], [2.838, 5.842, 6.622], [2.596, 2.896, 9.736], [8.129, 6.337, 10.948], [6.585, 6.026, 11.242], [6.639, 9.308, 8.216], [1.596, 1.596, 6.276], [1.51, 2.737, 12.51], [2.412, 4.269, 6.337], [3.466, 7.722, 15.331], [6.32, 1.536, 9.766], [9.667, 7.594, 5.973], [8.064, 9.692, 5.458], [3.046, 5.867, 9.8], [0.899, 9.18, 9.218], [7.376, 5.182, 8.468], [8.464, 5.94, 9.413], [10.087, 5.786, 14.583], [3.283, 4.307, 10.073], [5.159, 6.768, 21.603], [4.829, 8.517, 23.414], [3.681, 10.268, 22.988], [7.638, 5.018, 23.368], [0.933, 4.78, 19.764], [10.082, 8.52, 23.411], [7.681, 10.271, 21.408], [1.037, 1.935, 19.662], [1.017, 1.518, 21.882], [2.069, 2.628, 17.454], [6.274, 5.017, 21.889], [6.596, 7.363, 17.563], [3.684, 3.267, 22.986], [2.386, 5.023, 23.364], [2.76, 10.238, 14.81], [7.687, 6.762, 21.406], [4.769, 3.519, 14.41], [10.341, 9.018, 17.067], [5.157, 3.268, 21.595], [5.155, 10.27, 21.603], [10.408, 6.771, 21.598], [2.384, 1.518, 23.354], [10.081, 5.023, 23.414], [7.826, 10.312, 19.343], [8.744, 5.18, 19.267], [8.937, 6.768, 22.991], [6.272, 1.52, 21.893], [10.079, 1.514, 23.41], [8.935, 3.269, 22.996], [9.988, 3.072, 17.641], [2.431, 3.272, 21.402], [5.534, 1.532, 18.032], [3.604, 3.522, 16.253], [7.687, 3.268, 21.41], [3.56, 7.925, 18.688], [10.407, 3.272, 21.606], [6.368, 1.292, 19.786], [2.76, 9.759, 19.271], [10.401, 10.268, 21.593], [7.64, 8.518, 23.36], [5.649, 5.463, 14.546], [2.431, 10.265, 21.401], [2.436, 6.767, 21.401], [9.569, 3.418, 19.568], [7.741, 6.921, 19.246], [4.826, 1.522, 23.414], [4.856, 6.3, 18.167], [3.683, 6.767, 22.989], [6.084, 5.654, 19.523], [8.798, 2.22, 16.291], [2.761, 3.166, 19.251], [4.842, 5.214, 16.428], [1.396, 10.259, 17.894], [3.684, 1.026, 19.147], [1.022, 5.022, 21.887], [5.876, 7.445, 15.167], [2.388, 8.52, 23.358], [4.511, 3.276, 18.168], [1.252, 8.505, 19.865], [8.935, 10.267, 22.99], [7.638, 1.522, 23.369], [1.71, 6.652, 19.09], [6.664, 8.58, 19.895], [4.828, 5.014, 23.409], [1.021, 8.521, 21.883], [6.27, 8.519, 21.89], [8.967, 8.677, 18.577], [8.625, 1.639, 14.046], [7.027, 2.461, 16.983], [8.969, 1.454, 19.426], [8.49, 9.06, 15.835], [0.444, 8.766, 15.019], [4.25, 1.409, 16.303], [2.173, 4.575, 15.571], [8.378, 7.502, 13.698], [0.692, 1.506, 17.89], [6.665, 10.239, 17.611], [9.879, 2.215, 13.921], [9.315, 8.816, 14.248], [3.169, 5.263, 18.715], [0.758, 7.3, 17.531], [8.342, 0.953, 12.338], [0.792, 4.582, 14.565], [4.718, 8.15, 15.29], [9.899, 0.663, 16.833], [6.828, 8.801, 16.473], [6.955, 10.489, 12.12], [10.694, 1.818, 12.93], [0.147, 7.835, 11.98], [5.14, 9.486, 15.637], [2.175, 8.63, 14.466], [10.201, 3.1, 14.916]]}, "run_times": ["melt and quench of 2 cells with the learned potential PET-MAD, 64 runs (164 atoms): 2,180 to 7,327 s each on 4 vCPUs (AMD EPYC, Intel Xeon).", "r²SCAN relaxation, 128 runs (164 atoms): 112 to 1,046 s each on 16 vCPUs (AMD EPYC, Intel Xeon).", "HSE06 single point, 4 runs (164 atoms): 366 to 703 s each on 16 vCPUs (AMD EPYC)."]}